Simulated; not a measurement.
{"formula": "Sc4AsP2Se", "space_group": "P2/m", "property": "orbital make-up of the electronic states", "method": {"name": "r²SCAN, with Löwdin's projections of the states", "program": "our DFT code", "known_error": "In our tests on 61 crystals, our DFT code and VASP agreed within 0.05 eV on a centre and 1 point on a share nine times in ten, but another choice of orbitals often changes a share by 10 to 60% of itself, and typically moves a centre by 0.1 eV, or by 0.3 for an early metal's d and 0.7 for a metal's p."}, "notes": ["Our DFT code projects the states on free atoms' orbitals, made orthogonal by Löwdin's method, and our own script averages over energy, so counts and shares are approximate.", "A shell's centre is the mean energy of the middle 80% of its filled states, over all its element's atoms, and its marks are the means around their 10% and 90% points. Its count includes its share of the bonds, so a formally empty shell has one too.", "Energies are from the Fermi level, and states are counted down to −17 eV. A shell may have gaps between its marks, so its centre is a mean and needn't be a level. Weight in a distant band can pull a mark far out, and the centre too.", "Densities of states are of both spins, and are converged to about 5%, except beside narrow peaks and in dips. Those at the Fermi level are averaged over about 0.1 eV, so beside a steep edge they take in its tail.", "The rest of the states lies in shells that aren't named, such as most elements' outer s, or in no orbital, as between the atoms. Most metals' empty p shells aren't projected on, so their neighbours' counts and shares take in part of that weight.", "The d shell of Sc is wide enough to take in part of the neighbours' states, so its weight in the filled states and at the Fermi level can be too high.", "These states are calculated without spin–orbit coupling, which would split Se 4p."], "structure": {"cell": {"a": 6.594, "b": 3.804, "c": 6.614, "beta": 109.34}, "sites": [["Sc", "2m", 0.2399, 0, 0.7342], ["Sc", "2n", 0.2496, 0.5, 0.2611], ["As", "1a", 0, 0, 0], ["P", "1f", 0, 0.5, 0.5], ["P", "1g", 0.5, 0, 0.5], ["Se", "1e", 0.5, 0.5, 0]], "relaxed_in": "r²SCAN", "starting_structure": "a calculated one from the Alexandria database"}, "values": {"filled_shells": {"Sc 3d": {"electrons_per_atom": 1.8, "centre_eV": -3.24, "lower_mark_eV": null, "upper_mark_eV": -0.9}, "As 4s": {"electrons_per_atom": 1.6, "centre_eV": -11.2, "lower_mark_eV": -11.8, "upper_mark_eV": -10.1}, "As 4p": {"electrons_per_atom": 4.1, "centre_eV": -3.02, "lower_mark_eV": -5.0, "upper_mark_eV": -1.8}, "P 3p": {"electrons_per_atom": 4.1, "centre_eV": -3.34, "lower_mark_eV": -5.0, "upper_mark_eV": -2.2}, "Se 4p": {"electrons_per_atom": 4.8, "centre_eV": -4.64, "lower_mark_eV": -5.7, "upper_mark_eV": -2.9}}, "states_at_the_fermi_level_per_eV_per_atom": 0.23, "mean_states_per_eV_per_atom_in_ranges_from_the_fermi_level": {"−1.5 to 0 eV": 0.13, "−0.3 to 0 eV": 0.2, "0 to 0.3 eV": 0.33, "0 to 1.5 eV": 0.58}, "shares_at_the_fermi_level_percent": {"Sc 3d": 82, "P 3p": 5, "As 4p": 4, "Se 4p": 3, "the rest": 6}, "states_at_the_fermi_level_per_eV_per_atom_of_its_element": {"Sc 3d": 0.38, "As 4s": 0.001, "As 4p": 0.067, "P 3p": 0.05, "Se 4p": 0.05}}, "ground_state": {"method": "r²SCAN", "program": "our DFT code", "energy_above_hull_meV_per_atom": 5, "magnetic_order": "none"}, "notes_on_the_results": {"notes": ["Part of Sc 3d lies far down, among the s bands, which pull its lower mark down to −8.1 eV, so that isn't given as a value.", "Within 1.5 eV of the Fermi level the density of states, per eV and atom and averaged over about 0.1 eV, is highest (1.18) at the upper end of that range. Within 1.5 eV of the Fermi level it is lowest (0.066) at −0.90 eV."]}, "run_times": {"this_property": ["Our DFT code, r²SCAN single point with density of states (8 atoms, 324 k-points, 2,057-point k-mesh for the density of states): 29 s on 16 vCPUs (AMD EPYC)."]}}